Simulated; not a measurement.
{"formula": "Bi2InSe4", "space_group": "R-3m", "property": "one free layer's structure and bands, and the energy to peel it off the crystal", "method": {"name": "r²SCAN+rVV10", "program": "dft", "known_error": "In our tests its exfoliation energies lay within the wide scatter of measurements for three crystals and 35% under the one measurement for a fourth, and of gapless layers only graphene has been compared, whose work function it put 0.3 eV too low."}, "notes": ["The layer's values leave out spin–orbit coupling.", "The shortest contact between the crystal's layers is Se–Se.", "The layer was relaxed with about 14 Å of vacuum between its images, keeping its symmetry, and wasn't tested for distortions or unstable vibrations. Its cell is converged to about 0.3% by its stress, with any steps made between relaxations in fixed cells.", "The space group and the ground state are the bulk crystal's, as are the sizes of the errors in the later notes, though their warnings about the method hold for the layer too."], "structure": {"free_layer": {"layer_group_in_its_standard_setting": "p-3m1", "cell": {"a": 4.131, "b": 4.131, "gamma": 120.0}, "columns": ["element", "x", "y", "height_Å"], "atoms": [["Bi", 0.6667, 0.3333, -3.642], ["Bi", 0.3333, 0.6667, 3.642], ["In", 0.0, 0.0, 0.0], ["Se", 0.0, 0.0, -5.181], ["Se", 0.3333, 0.6667, -1.642], ["Se", 0.6667, 0.3333, 1.642], ["Se", 0.0, 0.0, 5.181]], "relaxed_in": "r²SCAN+rVV10"}, "bulk_crystal": {"cell": {"a": 4.154, "c": 38.913}, "sites": [["Bi", "6c", 0, 0, 0.4261], ["In", "3a", 0, 0, 0], ["Se", "6c", 0, 0, 0.1322], ["Se", "6c", 0, 0, 0.2917]], "relaxed_in": "r²SCAN+rVV10", "starting_structure": "a calculated one from the Alexandria database"}}, "values": {"exfoliation_energy_meV_per_Å2": 20.2, "exfoliation_energy_meV_per_atom": 43, "layer_band_gap_eV": 0.0, "layer_states_at_fermi_level_per_eV_per_atom": 0.99, "layer_work_function_eV": 4.91, "layer_magnetic_order": "none", "layer_thickness_between_outermost_nuclei_Å": 10.36, "layer_strain_when_freed_percent": -0.5, "layer_spacing_in_the_crystal_Å": 12.97, "shortest_contact_between_layers_Å": 3.6}, "ground_state": {"method": "r²SCAN+rVV10", "program": "dft", "energy_above_hull_meV_per_atom": 65, "magnetic_order": "none"}, "run_times": {"this_property": ["r²SCAN+rVV10 single point, 5 runs (7 atoms, 980 k-points): 12 to 24 s each on 16 vCPUs (AMD EPYC), summing to 87 s.", "r²SCAN+rVV10 single point, 2 runs (7 atoms, 196 k-points, cell with vacuum): 11 to 15 s each on 4 vCPUs (AMD EPYC).", "r²SCAN+rVV10 relaxation in a fixed cell, 3 runs (7 atoms, 196 k-points, cell with vacuum, 5 steps): 9 to 13 s each on 16 vCPUs (AMD EPYC), summing to 31 s.", "r²SCAN+rVV10 single point with band energies (7 atoms, 196 k-points, bands at 100 k-points, cell with vacuum): 11 s on 16 vCPUs (AMD EPYC).", "Together these used 36 vCPU-minutes."]}}